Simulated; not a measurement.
{"formula": "C11H10N2", "space_group": "P-1", "property": "refractive index and optical absorption", "method": {"name": "r²SCAN+rVV10 by independent particles, moved to HSE06's gap, without excitons, local fields, phonons or spin–orbit coupling", "program": "dft", "known_error": "In our tests on three crystals of molecules or rare-gas atoms the refractive index was 6 to 9% too high, partly because their relaxed cells are denser than the measured ones."}, "notes": ["Local fields, which are strong in a molecule or a molecular ion, would lower the index most along its bonds, and can halve the birefringence.", "The onsets rest on HSE06's gap, which is too narrow in such crystals, and leave out excitons, which lower a real edge and so take back much of that error, or reverse it. In our two tests, that gap lay 0.3 and 0.4 eV above the measured edge of absorption.", "Coordinates of k are in the reciprocal axes of the conventional cell.", "The remaining notes are on the crystal's structure and ground state.", "In a crystal of molecules, the gap in r²SCAN+rVV10 was typically 35 to 45% narrower than by G₀W₀ in our tests."], "values": {"refractive_index_at_long_wavelengths": 1.82, "electronic_permittivity": 3.31, "refractive_index_at_589_nm": 1.88, "refractive_index_at_589_nm_by_polarisation": {"at 25° from a": 1.53, "at 33° from c": 1.95, "at 35° from b": 2.1}, "birefringence_at_long_wavelengths": 0.506, "birefringence_at_589_nm": 0.575, "abbe_number": 19, "onset_of_direct_absorption_at_1_per_μm_eV": 4.37, "onset_above_band_gap_eV": 0.0, "onset_of_direct_absorption_at_10_per_μm_eV": 4.4, "direct_absorption_at_589_nm_per_μm": 0, "efficiency_of_an_ideal_solar_cell_0.5_μm_thick_by_direct_absorption_percent": 0.0}, "structure": {"cell": {"a": 7.427, "b": 7.751, "c": 8.715, "alpha": 98.84, "beta": 98.48, "gamma": 117.64}, "sites": [["C", "2i", 0.0055, 0.0802, 0.2771], ["C", "2i", 0.0298, 0.3736, 0.6518], ["C", "2i", 0.0376, 0.0929, 0.7405], ["C", "2i", 0.1889, 0.4345, 0.9076], ["C", "2i", 0.1903, 0.605, 0.872], ["C", "2i", 0.2771, 0.4328, 0.0582], ["C", "2i", 0.2803, 0.7817, 0.9933], ["C", "2i", 0.3675, 0.6099, 0.1791], ["C", "2i", 0.3674, 0.784, 0.1466], ["C", "2i", 0.4611, 0.6144, 0.3455], ["C", "2i", 0.4608, 0.9723, 0.279], ["H", "2i", 0.0264, 0.2288, 0.2924], ["H", "2i", 0.0542, 0.711, 0.4706], ["H", "2i", 0.2761, 0.2989, 0.0816], ["H", "2i", 0.2812, 0.9152, 0.9692], ["H", "2i", 0.3719, -0.0299, 0.6715], ["H", "2i", 0.3646, 0.6223, 0.4273], ["H", "2i", 0.3823, 0.2543, 0.6036], ["H", "2i", 0.3851, 0.9452, 0.3781], ["H", "2i", 0.4444, 0.0903, 0.2361], ["H", "2i", 0.4725, 0.4792, 0.3462], ["N", "2i", 0.0836, 0.2849, 0.7636], ["N", "2i", 0.0909, 0.5621, 0.7116]], "relaxed_in": "r²SCAN+rVV10", "starting_structure": "a measured one from the Crystallography Open Database"}, "ground_state": {"method": "r²SCAN+rVV10", "program": "dft", "energy_above_hull_meV_per_atom": 260, "magnetic_order": "none"}, "notes_on_the_results": {"notes": ["Every transition is moved up by 0.76 eV, which makes the least direct gap 4.37 eV, as in HSE06. That is also its band gap.", "The transition across r²SCAN+rVV10's least direct gap, at a point near k = (−0.24, 0.11, 0.46), is allowed: its Kane energy 2|p|²/m is 1.12 eV, as a mean over polarisations.", "Some polarisation reaches 1 per μm at 4.37 eV, and at 4.58 eV all of them do, a spread of 0.21 eV. The first polarisation lies at 7° from b and the last at 23° from a, 88° apart.", "Up to 11 eV, the mean ε₂, smoothed by 0.1 eV, has peaks of 7.3 at 4.9 eV, 2.8 at 5.6 eV, 2.8 at 6.3 eV and 2.9 at 7.5 eV.", "The remaining notes are on the crystal's structure and ground state.", "Its volume ends 6% smaller than in the measured structure from which it began. The calculation leaves out thermal and zero-point expansion."]}, "run_times": {"this_property": ["HSE06 single point with band energies (46 atoms, 18 k-points, bands at 9 k-points): 26 s on 16 vCPUs (AMD EPYC).", "r²SCAN+rVV10 single point with independent-particle optics (46 atoms, 48 k-points, 171 bands, k·p interpolation between the k-points): 38 s on 16 vCPUs (AMD EPYC).", "r²SCAN+rVV10 single point with independent-particle optics (46 atoms, 48 k-points, 1 k-point for the optics, 68 empty bands): 16 s on 16 vCPUs (AMD EPYC).", "Together these used 21 vCPU-minutes."]}}